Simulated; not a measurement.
{"material": "amorphous Al₅₄Hf₄₆ oxynitride with 14% N", "family": "amorphous high-κ oxides", "design": {"base": "Hf", "second": "Al", "second_percent": 54, "third": null, "third_percent": 0, "fourth": null, "fourth_percent": 0, "nitrogen": 14}, "nominal_atomic_percent": {"Al": 20.64, "Hf": 17.58, "N": 8.65, "O": 53.14}, "method": "One cell of this glass, which learned potentials quenched from the melt and DFT then relaxed. One cell's values scatter about the glass's. Springs kept the hot anions from pairing. So fast a quench leaves more disorder than a real glass has, and the composition may really crystallise or unmix. VASP then calculated the cells in r²SCAN+rVV10 at one k-point, without spin. A cell counts as relaxed if no force is over 0.15 eV/Å. A learned potential proposes how the ions follow a strain or a field, and directions in which it slides are pinned. That can leave one cell's modulus a fifth too high. The moduli are Voigt's averages, an upper bound. Neighbours are counted within 1.32 times the cation's usual distance to its three nearest anions, and their means are over the cations. The mean bond length averages each kind of bond's median. The formation energy is from the elements' crystals and molecules, whose runs had their own cutoff and k-meshes, with no correction. The electrons' responses are plain r²SCAN's. The spectrum is of independent electrons on a finer mesh, with the empty bands raised by HSE06's shift. Tauc's line is fitted where α is 30,000 to 200,000 per cm, and no gap is given where it ends well below the cells' lowest transitions. The index is at 633 nm, from ε∞ in a finite field, with that spectrum's dispersion.", "check_against_measurements": {"summary": "Against measurements on dense films and bulk glasses of oxides and oxynitrides, this method's mean error, and its root-mean-square error in a change, were: density 1% low and 5% (45 cases); Young's modulus 18% low and 21% (29 cases); index 1% high and 3% (34 cases); dielectric constant κ 3% low and 37% (76 cases); Tauc gap 13% low and 23% (31 cases, and 1 with no value). Over amorphous materials of all sorts, they were 1% high and 2% for 50 bond lengths, and 1% high and 13% for 53 coordination numbers. No formation energy or thermal conductivity was compared.", "properties": {"density": {"bar": "met", "least_change_taken_as_resolved": "12%"}, "Young's modulus": {"bar": "missed, with an error in a change of 21% (23% among films), against a bar of 11% and 64% for predicting no change", "least_change_taken_as_resolved": "26%"}, "refractive index": {"bar": "missed, with an error in a change of 4.1% among films, against a bar of 3.5% and 19% for predicting no change", "least_change_taken_as_resolved": "7%"}, "dielectric constant κ": {"bar": "missed, with an error in a change of 37% (45% among films), against a bar of 15% and 90% for predicting no change", "least_change_taken_as_resolved": "57%"}, "Tauc gap": {"bar": "missed, with an error in a change of 23%, against a bar of 9% and 39% for predicting no change", "least_change_taken_as_resolved": "26%"}, "mean bond length": {"bar": "missed, with an error in a change of 2.7% among films, against a bar of 2% and 22% for predicting no change", "least_change_taken_as_resolved": "4%"}, "mean coordination number": {"bar": "missed, with an error in a change of 13% (15% among films), against a bar of 10% and 69% for predicting no change", "least_change_taken_as_resolved": "17%"}}}, "atoms_in_the_cell": {"Al": 20, "Hf": 17, "N": 8, "O": 52}, "density_g_per_cm3": 6.627, "youngs_modulus_gpa": 161.667, "mean_coordination": 5.378, "mean_bond_length_angstrom": 1.984, "formation_energy_ev_per_atom": -3.162, "bulk_modulus_gpa": 144.304, "shear_modulus_gpa": 61.551, "failures": [], "structure_from_the_learned_potential": {"cubic_cell_side_angstrom": 10.428, "positions_angstrom": {"Al": [[8.38, 0.043, 1.379], [6.495, 4.354, 9.997], [9.526, 9.504, 3.861], [4.144, 9.774, 7.363], [10.418, 6.548, 6.788], [9.035, 9.385, 7.167], [4.813, 1.803, 5.704], [8.148, 2.788, 0.969], [10.226, 2.125, 3.147], [0.263, 6.563, 10.139], [2.012, 8.015, 7.58], [9.277, 4.638, 4.388], [3.945, 4.865, 6.366], [6.491, 9.04, 9.253], [2.63, 0.022, 5.356], [1.614, 8.126, 2.638], [6.892, 5.319, 2.575], [9.658, 6.896, 2.148], [9.827, 1.444, 5.867], [1.863, 5.77, 4.981]], "Hf": [[7.336, 2.991, 5.452], [4.593, 6.524, 8.899], [6.604, 8.252, 1.817], [1.665, 1.08, 7.875], [7.134, 6.379, 6.86], [9.146, 3.85, 8.257], [6.727, 1.362, 8.573], [0.297, 9.37, 9.942], [3.17, 3.371, 3.802], [2.124, 0.538, 2.48], [5.408, 1.176, 2.698], [4.708, 7.792, 4.39], [3.894, 2.649, 0.364], [0.811, 4.325, 1.592], [1.694, 4.158, 8.937], [3.571, 5.956, 1.499], [3.685, 9.366, 10.382]], "N": [[9.307, 2.708, 4.596], [10.425, 4.735, 10.125], [5.134, 10.312, 8.897], [4.648, 3.062, 2.346], [3.845, 0.637, 1.24], [0.678, 7.593, 8.709], [1.569, 2.518, 2.743], [2.62, 4.295, 0.486]], "O": [[8.14, 9.417, 2.774], [3.591, 1.221, 4.176], [2.815, 2.403, 9.017], [8.245, 4.665, 6.392], [3.104, 5.332, 8.022], [6.356, 7.546, 8.313], [9.242, 10.127, 5.523], [6.417, 7.201, 5.222], [9.697, 2.845, 1.659], [1.543, 7.151, 6.15], [6.213, 1.48, 4.557], [7.282, 1.432, 1.741], [0.013, 5.688, 5.134], [0.419, 2.602, 8.275], [8.108, 2.544, 9.646], [2.119, 10.202, 9.406], [10.307, 10.246, 8.073], [1.15, 1.211, 5.832], [9.782, 5.197, 2.766], [7.583, 5.07, 8.83], [6.048, 2.177, 6.969], [4.752, 3.544, 5.33], [3.228, 7.515, 2.846], [10.384, 8.027, 3.348], [5.614, 2.798, 9.748], [5.406, 5.402, 7.272], [3.685, 8.208, 8.188], [10.35, 0.401, 3.049], [7.641, 9.945, 8.113], [9.731, 0.35, 0.401], [1.074, 6.573, 1.465], [1.691, 9.296, 1.264], [4.356, 9.335, 5.63], [3.186, 7.21, 0.013], [7.228, 4.261, 1.186], [0.212, 5.023, 7.612], [8.938, 7.598, 6.85], [2.386, 4.171, 5.628], [3.703, 6.267, 5.233], [7.443, 4.512, 4.019], [9.614, 7.775, 0.514], [5.425, 9.325, 2.978], [8.55, 2.102, 7.012], [5.116, 5.361, 0.014], [2.309, 5.128, 3.188], [2.208, 9.625, 6.904], [2.077, 9.553, 3.904], [7.326, 9.531, 0.344], [5.442, 6.392, 2.536], [5.408, 8.154, 0.134], [7.886, 6.77, 2.29], [3.607, 1.05, 6.737]]}}, "structure_relaxed_by_dft": {"cubic_cell_side_angstrom": 10.422, "positions_angstrom": {"Al": [[8.383, 0.029, 1.381], [6.497, 4.348, 9.989], [9.504, 9.497, 3.869], [4.153, 9.776, 7.364], [0.001, 6.56, 6.795], [9.033, 9.378, 7.161], [4.81, 1.802, 5.701], [8.147, 2.782, 0.974], [10.222, 2.118, 3.165], [0.246, 6.556, 10.134], [2.02, 8.018, 7.587], [9.258, 4.639, 4.416], [3.95, 4.866, 6.366], [6.495, 9.039, 9.243], [2.622, 0.014, 5.355], [1.602, 8.131, 2.64], [6.876, 5.306, 2.571], [9.647, 6.883, 2.156], [9.82, 1.449, 5.894], [1.858, 5.764, 4.986]], "Hf": [[7.322, 2.984, 5.448], [4.62, 6.537, 8.899], [6.601, 8.234, 1.802], [1.68, 1.082, 7.869], [7.138, 6.382, 6.839], [9.145, 3.857, 8.258], [6.749, 1.366, 8.557], [0.302, 9.364, 9.94], [3.18, 3.377, 3.801], [2.128, 0.547, 2.489], [5.416, 1.163, 2.693], [4.693, 7.787, 4.373], [3.901, 2.669, 0.358], [0.793, 4.313, 1.602], [1.693, 4.166, 8.916], [3.555, 5.95, 1.493], [3.684, 9.358, 10.381]], "N": [[9.305, 2.71, 4.615], [10.399, 4.724, 10.111], [5.142, 10.317, 8.889], [4.664, 3.066, 2.348], [3.833, 0.655, 1.234], [0.669, 7.586, 8.701], [1.57, 2.522, 2.744], [2.604, 4.296, 0.478]], "O": [[8.123, 9.398, 2.774], [3.579, 1.223, 4.171], [2.813, 2.406, 9.02], [8.242, 4.664, 6.374], [3.115, 5.339, 8.021], [6.369, 7.55, 8.294], [9.23, 10.128, 5.528], [6.41, 7.19, 5.194], [9.687, 2.841, 1.682], [1.563, 7.149, 6.155], [6.202, 1.472, 4.55], [7.279, 1.418, 1.737], [0.019, 5.686, 5.147], [0.425, 2.609, 8.222], [8.114, 2.555, 9.647], [2.13, 10.195, 9.398], [10.308, 10.239, 8.066], [1.15, 1.2, 5.822], [9.77, 5.193, 2.787], [7.569, 5.073, 8.814], [6.039, 2.176, 6.963], [4.76, 3.544, 5.326], [3.207, 7.501, 2.846], [10.369, 8.027, 3.348], [5.625, 2.788, 9.737], [5.41, 5.412, 7.257], [3.691, 8.21, 8.193], [10.333, 0.395, 3.058], [7.646, 9.934, 8.108], [9.734, 0.361, 0.404], [1.061, 6.556, 1.462], [1.691, 9.298, 1.264], [4.351, 9.327, 5.626], [3.184, 7.22, 0.019], [7.23, 4.258, 1.182], [0.208, 5.034, 7.611], [8.937, 7.597, 6.842], [2.393, 4.167, 5.639], [3.706, 6.253, 5.217], [7.424, 4.497, 4.016], [9.611, 7.783, 0.521], [5.4, 9.314, 2.944], [8.523, 2.086, 7.028], [5.097, 5.333, 0.008], [2.298, 5.115, 3.19], [2.208, 9.62, 6.906], [2.079, 9.538, 3.904], [7.328, 9.52, 0.34], [5.429, 6.387, 2.528], [5.416, 8.128, 0.103], [7.874, 6.752, 2.278], [3.604, 1.053, 6.731]]}}, "run_times": ["melt and quench on the learned potential PET-MAD-S 1.6 (with VASP's single points, to correct its pressure), 6 runs (97 to 102 atoms): 4,906 to 5,491 s each on 4 vCPUs (AMD EPYC).", "r²SCAN+rVV10 relaxation in VASP, 6 runs (97 to 102 atoms): 179 to 597 s each on 16 vCPUs (AMD EPYC, Intel Xeon).", "r²SCAN response to a field in VASP, 4 runs (97 to 102 atoms): 726 to 1,100 s each on 16 vCPUs (AMD EPYC, Intel Xeon).", "r²SCAN+rVV10 force constants in VASP, 4 runs (97 to 102 atoms): 392 to 576 s each on 16 vCPUs (AMD EPYC).", "r²SCAN+rVV10 elastic constants in VASP, 6 runs (97 to 102 atoms): 635 to 1,120 s each on 16 vCPUs (AMD EPYC).", "HSE06 levels in VASP, 4 runs (97 to 102 atoms): 131 to 194 s each on 16 vCPUs (AMD EPYC, Intel Xeon).", "r²SCAN optical spectrum in VASP, 4 runs (97 to 102 atoms): 330 to 740 s each on 16 vCPUs (AMD EPYC, Intel Xeon)."]}